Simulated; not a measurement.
{"formula": "ZnIn5", "space_group": "Cmmm", "property": "relaxed structure and formation energy", "method": {"name": "r²SCAN", "program": "dft", "known_error": "On alloys and other crystals with few anions or none in our tests, it missed measured formation enthalpies by 0.05 eV per atom and volumes by 1.5% on average. Its competing phases and elements may have used any of our builds. Put on one zero, their energies agreed within 0.13 meV per atom in nine of ten, but about one magnetic run in fifty ended in another state."}, "notes": ["The hull is built from a list of measured and predicted phases of these elements, in the same method. Most of those were relaxed by a learned potential and then loosely by DFT, which in a few left the potential's cell as it was.", "The states at the Fermi level are averaged over about 0.1 eV.", "A label such as In1 counts that element's sites, in the structure's order.", "The formation energy is relative to hcp Zn and tetragonal In.", "Our list of phases has no other structure of this formula, so none was compared."], "values": {"formation_energy_eV_per_atom": 0.06, "energy_above_hull_meV_per_atom": 76, "cohesive_energy_eV_per_atom": 2.18, "band_gap_eV": 0.0, "states_at_fermi_level_per_eV_per_atom": 0.42, "unenhanced_sommerfeld_coefficient_mJ_per_K2_per_mol_of_atoms": 0.99, "density_g_per_cm3": 7.18, "volume_Å3_per_atom": 24.64, "magnetic_order": "none", "dimensions_of_bonding": 3, "is_polar": false, "nearest_neighbours_Å": {"Zn–In": 2.85, "In–In": 3.22}, "neighbours": {"Zn": "8 In (4 at 2.85 and 4 at 3.18 Å) and 2 Zn at 3.22 Å", "In1": "4 Zn at 3.18 Å and 10 In (2 at 3.22, 4 at 3.51 and 4 at 3.61 Å)", "In2": "12 In at 3.22 to 3.51 Å [anticuboctahedron]", "In3": "2 Zn at 2.85 Å (69° apart) and 10 In at 3.22 to 3.61 Å [anticuboctahedron]"}, "lowest_mixture_of_other_formulas": [{"formula": "In", "space_group": "Cmce", "share_of_atoms": 0.833, "formation_energy_eV_per_atom": -0.019, "lies_below_the_elements_reference": true, "structure_is_by_analogy": true}, {"formula": "Zn", "share_of_atoms": 0.167}], "energy_above_that_mixture_meV_per_atom": 76}, "structure": {"cell": {"a": 5.491, "b": 16.729, "c": 3.218}, "sites": [["Zn", "2a", 0, 0, 0], ["In", "2c", 0.5, 0, 0.5], ["In", "4i", 0, 0.3137, 0], ["In", "4j", 0, 0.1404, 0.5]], "relaxed_in": "r²SCAN", "before_relaxation": {"source": "a calculated one from the Alexandria database", "space_group": "Cmmm", "cell": {"a": 5.437, "b": 15.686, "c": 3.613}, "sites": [["Zn", "2a", 0, 0, 0], ["In", "2c", 0.5, 0, 0.5], ["In", "4i", 0, 0.3216, 0], ["In", "4j", 0, 0.1449, 0.5]]}}, "notes_on_the_results": {"notes": ["DFT reaches this structure both by itself and after a learned potential has taken the relaxation's first steps. No distortion of lower symmetry was looked for, except any that an order of spins or orbitals brings, so the crystal may be unstable against one.", "No moments survive from a start with parallel spins."]}, "run_times": {"relaxation_and_ground_state": ["The learned potential PET-MAD, first guess at the structure, which DFT may not use (6 atoms): 14 s on 4 vCPUs (Intel Xeon).", "r²SCAN single point, 4 runs (6 atoms): from 9 s (280 k-points, light settings) to 20 s (280 k-points, spin-polarised, light settings) on 4 vCPUs (Intel Xeon), summing to 50 s.", "r²SCAN relaxation, 3 runs (6 atoms): from 17 s (112 k-points, 5 steps) to 43 s (288 k-points, 9 steps) on 4 vCPUs (Intel Xeon), summing to 79 s.", "r²SCAN relaxation (6 atoms, 594 k-points, 7 steps): 8 s on 16 vCPUs (AMD EPYC).", "r²SCAN single point with band energies (6 atoms, 288 k-points, bands at 254 k-points): 7 s on 16 vCPUs (Intel Xeon).", "Together these used 14 vCPU-minutes."]}}